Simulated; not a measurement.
{"formula": "Ca2Ni3RuGe4", "space_group": "P-4m2", "property": "electric field gradients and quadrupole couplings", "method": {"name": "r²SCAN", "program": "our DFT code", "known_error": "In our tests on 74 crystals, 83 quadrupole couplings of various elements lay typically 10% from the measured ones, and within 25% four times in five, though small ones can be far off."}, "notes": ["The gradients are for atoms at rest. Vzz is the tensor's principal value of largest size. A coupling is the size of eQVzz/h, for the isotope's tabulated quadrupole moment Q (Stone, IAEA, INDC(NDS)-0833, 2021). A site's number counts its element's sites in the structure's order."], "caution": "Some of these results are doubtful; see the notes after them.", "structure": {"cell": {"a": 4.052, "c": 9.998}, "sites": [["Ca", "2g", 0, 0.5, 0.2554], ["Ni", "1a", 0, 0, 0], ["Ni", "2g", 0, 0.5, 0.6265], ["Ru", "1b", 0.5, 0.5, 0], ["Ge", "1c", 0.5, 0.5, 0.5], ["Ge", "1d", 0, 0, 0.5], ["Ge", "2g", 0, 0.5, 0.8673]], "relaxed_in": "r²SCAN", "starting_structure": "a calculated one from the Alexandria database"}, "values": {"sites": {"Ca": {"Vzz_1e21_V_per_m2": -0.3, "asymmetry": 0.92, "Vzz_axis": "at right angles to c", "isotope": "43Ca", "quadrupole_coupling_size_MHz": 0.3, "highest_NQR_line_MHz": 0.058}, "Ni1": {"Vzz_1e21_V_per_m2": 0.2, "asymmetry": 0.0, "isotope": "61Ni", "quadrupole_coupling_size_MHz": 0.765, "highest_NQR_line_MHz": 0.383}, "Ni2": {"Vzz_1e21_V_per_m2": -3.21, "asymmetry": 0.03, "isotope": "61Ni", "quadrupole_coupling_size_MHz": 12.6, "highest_NQR_line_MHz": 6.3}, "Ru": {"Vzz_1e21_V_per_m2": 0.76, "asymmetry": 0.0, "isotope": "101Ru", "quadrupole_coupling_size_MHz": 8.42, "highest_NQR_line_MHz": 2.53}, "Ge1": {"Vzz_1e21_V_per_m2": -10.6, "asymmetry": 0.0, "isotope": "73Ge", "quadrupole_coupling_size_MHz": 50.0, "highest_NQR_line_MHz": 8.34}, "Ge2": {"Vzz_1e21_V_per_m2": -9.93, "asymmetry": 0.0, "isotope": "73Ge", "quadrupole_coupling_size_MHz": 47.1, "highest_NQR_line_MHz": 7.84}, "Ge3": {"Vzz_1e21_V_per_m2": 5.31, "asymmetry": 0.12, "isotope": "73Ge", "quadrupole_coupling_size_MHz": 25.2, "highest_NQR_line_MHz": 4.19}}}, "ground_state": {"method": "r²SCAN", "program": "our DFT code", "energy_above_hull_meV_per_atom": 14, "magnetic_order": "none"}, "notes_on_the_results": {"notes": ["The gradient at Ni1 and Ni2 is less sure than the known error says. In our repeats of gradients over 0.3 × 10²¹ V/m² that passed our other checks, our DFT code's and VASP's sizes differed by over a quarter at 17 of 48 sites of Ni and 12 of 44 of Ir, against 4% of all others.", "At Ni1, Ni2, Ru, Ge1, Ge2 and Ge3, a coarser mesh of k-points may change the gradient by up to a quarter, or by 0.04 × 10²¹ V/m² where it is small.", "Where the asymmetry is near 1, Vzz's sign and axis say little."]}, "run_times": {"this_property": ["Our DFT code, r²SCAN single point with electric field gradients (10 atoms, 2,352 k-points): 30 s on 16 vCPUs (AMD EPYC).", "Our DFT code, r²SCAN single point with electric field gradients (10 atoms, 1,152 k-points): 75 s on 4 vCPUs (AMD EPYC).", "Together these used 13 vCPU-minutes."]}}